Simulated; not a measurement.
{"formula": "YPtSb", "space_group": "F-43m", "property": "lattice thermal conductivity", "of": {"temperature_K": 600}, "method": {"name": "the phonons' Boltzmann equation with three-phonon, four-phonon and isotope scattering, and wave-like tunnelling between branches, on forces from r²SCAN", "program": "The DFT code, phono3py 4.13 and FourPhonon 1.3, with our own scripts for the force constants", "known_error": "In our test of r²SCAN near 300 K on 44 crystals that are bonded in three dimensions, it lay typically 13% above single crystals' measured values and 50% above polycrystals', and one in ten was off by a factor of 2."}, "notes": ["The conductivity is a mean over directions, for the perfect lattice as it is at 0 K, whether or not that survives to this temperature.", "The force constants were fitted to the forces in 78 randomly displaced supercells, with Born charges found by perturbation theory with r²SCAN.", "The strongest bonds set the cubic forces' share, which says little of a loosely held atom.", "The carriers' medians are weighted by the heat that each mode carries, and that of the free path needn't be the product of the other two. These medians follow whichever modes still carry the heat, so more scattering can raise them.", "Branches are counted from the lowest at each wavevector.", "The phonons' mesh has 4,913 wavevectors, and a listed mode's share of the heat is that of all its equivalent wavevectors together. The modes nearest Γ also stand for the longer waves that the mesh misses, so their shares, and those of the lowest frequencies, depend on the mesh.", "Tunnelling between branches is in the conductivity, and is left out of the shares of the heat and of the medians.", "The grains' walls are taken to scatter every phonon.", "Wavevectors q are in the reciprocal axes of the conventional cell.", "The values leave out spin–orbit coupling.", "The remaining notes are on the crystal's structure and ground state.", "The ground state's two gaps alone don't show whether spin–orbit coupling has inverted the bands.", "With spin–orbit coupling a gap in r²SCAN is usually too narrow, unless the bands are inverted, so it needn't be nearer the real one than the gap without."], "caution": "The crystal's structure or ground state is in some doubt; see the notes after the results.", "values": {"conductivity_W_per_m_K": 2.0, "isotopically_pure_conductivity_W_per_m_K": 2.0, "conductivity_in_100_nm_grains_W_per_m_K": 1.5, "frequency_below_which_heat_is_carried_in_100_nm_grains_cm-1": {"50%": 54, "90%": 136}, "percent_of_heat_by_the_lowest_three_branches_in_100_nm_grains": 78, "lattice_thermal_diffusivity_mm2_per_s": 1.1, "isochoric_heat_capacity_MJ_per_m3_K": 1.73, "heat_carriers": {"median_free_path_nm": 16, "median_speed_km_per_s": 2.1, "median_lifetime_ps": 7.0, "percent_of_heat_capacity_that_carries_half_the_heat": 1.2}, "frequency_below_which_heat_is_carried_cm-1": {"50%": 43, "90%": 126}, "percent_of_heat_by_frequency_cm-1": {"0 to 20": 16, "20 to 40": 29, "40 to 60": 20, "60 to 80": 12, "80 to 100": 6, "100 to 120": 4, "120 to 140": 5, "140 to 160": 0, "160 to 180": 4, "over 180": 3}, "percent_of_heat_by_branch": {"1": 28, "2": 22, "3": 34, "4": 5, "5": 2, "6": 3, "7 to 9": 7}, "modes_that_carry_the_most_heat": [{"branch": 3, "at": "q = (2/17, 0, 0)", "equivalent_wavevectors": 6, "frequency_cm-1": 25, "speed_km_per_s": 4.2, "lifetime_ps": 70, "percent_of_heat": 7.6}, {"branch": 1, "at": "q = (2/17, 2/17, 0)", "equivalent_wavevectors": 12, "frequency_cm-1": 19, "speed_km_per_s": 2.2, "lifetime_ps": 72, "percent_of_heat": 3.7}, {"branch": 3, "at": "q = (3/17, 1/17, 1/17)", "equivalent_wavevectors": 24, "frequency_cm-1": 41, "speed_km_per_s": 3.9, "lifetime_ps": 12, "percent_of_heat": 3.5}, {"branch": 1, "at": "q = (1/17, 1/17, 1/17)", "equivalent_wavevectors": 8, "frequency_cm-1": 12, "speed_km_per_s": 2.3, "lifetime_ps": 63, "percent_of_heat": 2.9}, {"branch": 2, "at": "q = (1/17, 1/17, 1/17)", "equivalent_wavevectors": 8, "frequency_cm-1": 12, "speed_km_per_s": 2.3, "lifetime_ps": 63, "percent_of_heat": 2.9}, {"branch": 1, "at": "q = (3/17, 3/17, 1/17)", "equivalent_wavevectors": 24, "frequency_cm-1": 29, "speed_km_per_s": 2.1, "lifetime_ps": 35, "percent_of_heat": 2.7}, {"branch": 3, "at": "q = (2/17, 2/17, 0)", "equivalent_wavevectors": 12, "frequency_cm-1": 36, "speed_km_per_s": 4.0, "lifetime_ps": 16, "percent_of_heat": 2.6}, {"branch": 3, "at": "q = (1/17, 1/17, 1/17)", "equivalent_wavevectors": 8, "frequency_cm-1": 22, "speed_km_per_s": 4.2, "lifetime_ps": 14, "percent_of_heat": 2.3}], "heat_capacity_weighted_anharmonic_linewidth_percent_of_frequency": 2.8, "cubic_forces_at_classical_thermal_displacements_percent_of_harmonic": 22, "four_phonon_percent_of_heat_carrying_phonons_scattering": 12, "tunnelling_percent_of_conductivity": 3}, "structure": {"cell": {"a": 6.585}, "sites": [["Y", "4a", 0, 0, 0], ["Pt", "4c", 0.25, 0.25, 0.25], ["Sb", "4b", 0.5, 0.5, 0.5]], "relaxed_in": "r²SCAN", "starting_structure": "a measured one from the Crystallography Open Database"}, "ground_state": {"method": "r²SCAN", "program": "dft", "energy_above_hull_meV_per_atom": 0, "magnetic_order": "none"}, "notes_on_the_results": {"notes": ["The conductivity would be 16% higher without four-phonon scattering, and 4% lower in the relaxation-time approximation.", "Our own correction for the longest sound waves, which phono3py's mesh samples poorly, gives 10% of the conductivity.", "Tunnelling isn't calculated again for the mean values without four-phonon scattering, with one isotope of each element and in grains, but is held at 0.06 W/(m K).", "By the fitted force constants, the lowest optical mode at Γ is 125 cm⁻¹, with 52% of its kinetic energy on Sb and 46% on Pt; and the lowest mode of the waves that double the cell, at L, is 67 cm⁻¹, moving the atoms mostly across the wavevector, with 80% of its kinetic energy on Pt and 12% on Y.", "A separate calculation of its harmonic spectrum, by frozen waves, found no imaginary mode at its own wavevectors.", "The remaining notes are on the crystal's structure and ground state.", "Without spin–orbit coupling, a narrow gap in r²SCAN of a compound of Sb, Te, Hg or Tl can be too wide as well as too narrow."]}, "run_times": {"this_property": ["Drawing of randomly displaced supercells: 1 s on 4 vCPUs (AMD EPYC).", "r²SCAN single point, 76 runs: from 10 s (18 atoms, 48 k-points) to 52 s (30 atoms, 80 k-points) on 16 vCPUs (AMD EPYC), summing to 29 min.", "r²SCAN single point, 6 runs (18 atoms, 36 k-points): 25 to 29 s each on 4 vCPUs (AMD EPYC), summing to 2.7 min.", "r²SCAN DFPT permittivity and Born charges with their ground state (3 atoms, 8×8×8 k-mesh, further k-points of its own for the field's response): 21 s on 4 vCPUs (Intel Xeon).", "phono3py and FourPhonon, phonon Boltzmann transport with three-phonon scattering and randomly sampled four-phonon processes, after a fit of force constants to given forces (3 atoms, 4,913 three-phonon q-points): 85 s on 16 vCPUs (AMD EPYC).", "Together these used 8.2 vCPU-hours."]}}